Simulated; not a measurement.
{"title": "Co-reactant's ligand exchange, on α-cristobalite SiO₂(101) with 4.9 single silanols per nm²: first Ni(iPr-amd)₂ binds at O–H and loses iPr-amd as HiPr-amd; and in this step H₂O replaces the grafted group's iPr-amd with OH, releasing HiPr-amd", "sort": "co-reactant's ligand exchange", "process": "Steps of this sort occur in a co-reactant's half-cycle of atomic layer deposition. These molecules and this surface are one of many combinations that were calculated for comparison, and need not be a working process.", "equation": "O–Ni(iPr-amd)* + H₂O → O–Ni(OH)* + HiPr-amd", "notation": "A star marks what is bound to the surface. The atoms before a grafted atom count the surface's hydrogens that its ligands have taken, and it may be bonded to more. iPr-amd is N,N'-diisopropylacetamidinato.", "surface": "α-cristobalite SiO₂(101) with 4.9 single silanols per nm², carrying the product of O–H* + Ni(iPr-amd)₂ → O–Ni(iPr-amd)* + HiPr-amd. As first prepared, its Ni atom was bonded to one O and one OH of the face's own", "molecules": ["Ni(iPr-amd)₂, bis(N,N'-diisopropylacetamidinato)nickel", "H₂O, water", "HiPr-amd, N,N'-diisopropylacetamidine"], "series": [{"series": "on α-cristobalite SiO₂(101) with 4.9 single silanols per nm²: first M(iPr-amd)₂ binds at O–H and loses iPr-amd as HiPr-amd; and in this step H₂O replaces the grafted group's iPr-amd with OH, releasing HiPr-amd", "what_changes": "the central atom M", "here": "Ni"}, {"series": "on α-cristobalite SiO₂(101) with 4.9 single silanols per nm²: first NiL₂ binds at O–H and loses L as HL; and in this step H₂O replaces the grafted group's L with OH, releasing HL", "what_changes": "the ligand L", "here": "iPr-amd"}, {"series": "on α-cristobalite SiO₂(101) with 4.9 single silanols per nm²: first Ni(iPr-amd)₂ binds at O–H and loses iPr-amd as HiPr-amd; and in this step HY replaces the grafted group's iPr-amd with Y, releasing HiPr-amd", "what_changes": "the molecule HY", "here": "H₂O"}, {"series": "on α-cristobalite SiO₂(101) with 4.9 single silanols per nm²: first Ni(iPr-amd)₂ binds at O–H and loses iPr-amd as HiPr-amd; and in this step H₂O replaces the grafted group's iPr-amd with OH, releasing HiPr-amd, with or without a helper, whose own adsorption counts in energies from the gas", "what_changes": "the helping molecule", "here": "none"}], "method": {"slab": "The slab was cut from the bulk crystal, with two sheets of tetrahedra. Its lowest layers are held at the bulk's places, and their cut bonds are capped with H. Its top was annealed with the learned potential PET-MAD-S 1.6, and r²SCAN+rVV10 then chose among several forms. The cell has r²SCAN+rVV10's own lattice constants. For this record DFT relaxed all but the 40 held atoms of the slab's 139 (NiSi₃₂C₈H₃₂N₂O₆₄), in a periodic cell of 12.86 by 12.86 Å at 99° (1.63 nm²) that is 27.5 Å high.", "dft": "Plane-wave PAW DFT in our DFT code, with a cutoff of 540 eV (around which the plane waves fade out), the Γ point alone, Gaussian smearing of 0.01 eV and a dipole correction. Each gas is one molecule in a box, at the same cutoff. Structures were converged on r²SCAN+rVV10's own forces, to 0.03 eV/Å unless a doubt says otherwise, by our optimiser, in which a learned potential only chooses the next point. Each energy is then a single point with a search for lower electronic states, magnetic ones included. The values in HSE06-D3(BJ), rev-vdW-DF2, RPBE and ωB97M-V are such single points on r²SCAN+rVV10's structures, and not those methods' own minima or saddles. RPBE has no dispersion term, so can put a state that dispersion binds, as it does a large adsorbed molecule, far too high.", "search": "Paths were searched with the potential PET-MAD (PET-MAD-S 1.6, learned from r²SCAN without spin), with D3(BJ) added. From 6 choices of reacting atoms it relaxed 325 poses with the bonds half made, tried to climb from 48 of them to saddles, and drove the bonds from 30 other starts, and found 23 paths, repeats included. The choices were of these sorts: at the grafted Ni, with the molecule's hydrogen going straight to the iPr-amd; at the grafted Ni, with the molecule's proton passed on by an OH bonded to one Si; at the grafted Ni, with the molecule's proton passed on by an OH bonded to one Ni and one Si. A second learned potential made 185 further searches for saddles and relaxed 200 poses of the adsorbed gas. 4 of the lowest paths were then tried in DFT. A path, or another reaction altogether, may exist.", "zero_point_terms": "They are harmonic, from the vibrations of 15 atoms at and around the reacting bonds, with all the others held. Each is for r²SCAN+rVV10's own states, and needn't suit a method whose value is between others. None is given for a value whose free molecule isn't wholly among those atoms.", "warnings": "The optimiser's points go through the program's interface for dynamics, which can warn of a trajectory's energy whenever the search jumps to an unrelated structure. A real change of electronic state at a given structure shows against its single point, and is then listed as a doubt."}, "known_errors": ["This sort of step missed our check against measurements. Against 4 measured apparent activation energies, of silanes with silica's OH and of water with Al–CH₃, with zero-point terms added, r²SCAN+rVV10 was off by 0.27 eV on average (31% of their mean size), and too low in 2. On the same structures the error was 0.26 eV (30%) in HSE06-D3(BJ), 0.28 eV (33%) in rev-vdW-DF2, 0.48 eV (56%) in RPBE. Of 5 differences over 0.3 eV between those cases, r²SCAN+rVV10 had the right sign in 3, and was off by 0.45 eV (55%) on average. One reference was measured in supercritical CO₂, and one is our slope through two measured rates. No barrier of a metal precursor, or on a nitride, was checked. As a rough test of energies, one molecule's ligand exchanges in r²SCAN+rVV10 released this share of a whole cycle's measured heat, which includes the film's condensation: 72% for Al₂O₃.", "In 97 random steps of this kind, searched with one potential, a second search with twice the tries found a path more than 0.1 eV lower, or one with no barrier, in 16, where barriers averaged 0.9 eV. Three slower ones hadn't ended, and neither search can find a mechanism that wasn't among its routes.", "On our structures, mostly of non-metals, VASP's single points repeated 133 of r²SCAN+rVV10's barriers to 0.008 eV on average (1% of their mean size), and 159 reaction energies to 0.012 eV (1%). A finer k-mesh moved such values by under 0.01 eV on average (under 1%), and by 0.17 eV at most.", "Energies are electronic ones, extrapolated to no smearing, with no zero-point, thermal or entropy terms and no spin–orbit coupling. They hold for this slab and coverage, and the slab's size wasn't varied for this case."], "doubts": ["Some of these results are doubtful; see the notes after them."], "reacting_bonds": {"where_the_product's_search_began": "at the grafted Ni, with the molecule's proton passed on by an OH bonded to one Ni and one Si", "bonds_to_form": ["Ni112–O140", "H141–O98", "H102–N116"], "bonds_to_break": ["O140–H141", "O98–H102"], "bonds_free_to_break_or_stay": ["Ni112–N116", "Ni112–N119"]}, "outcome": "No path for this step was found, so the barrier is unknown. One search ended thus: “The search hadn't ended after 540 DFT calculations.” The surface after the step is the product that the potential put first, relaxed by DFT. The lowest product found is another.", "values": [{"quantity": "barrier", "definition": "No path was found.", "eV": null}, {"quantity": "adsorption energy"}, {"quantity": "reaction energy", "definition": "The energy of the products apart less that of the reactants apart. It's negative where the step releases energy.", "eV": null}, {"quantity": "reaction energy to the lowest product found", "definition": "The same equation's energy, to the lowest product of a separate search over sites and conformers, which a learned potential proposed and DFT relaxed. No path to that product was calculated. Its route or site, before it relaxed: at the grafted Ni, with the molecule's hydrogen going straight to the iPr-amd. In it Ni112 is bonded to O105, O140 and O98; O140 is bonded to H142 and Ni112.", "eV": null}], "notes": ["The search met a form of the surface 0.13 eV below the one that it began from, and energies count from the lower. A state that doesn't share that form may be too high by about as much."], "states": {"about": "All of these are r²SCAN+rVV10's, unless a key names another method. An atom's number is its place in the cell, and a bonded neighbour is any atom within about 1.3 times the sum of the covalent radii, which at a saddle can be a mere contact. Energies count from the surface before the step, with any arriving gas far away. Stiff vibrations are the harmonic ones above 1300 cm⁻¹, of the atoms around the reacting bonds alone. Atoms' moments are Hirshfeld's. A slab's gap and edges are those of the whole thin slab at its k-points, surface states and underside included, so they aren't the material's own. Where a molecule has no bound empty level, its LUMO is a state of its box. The dipole is the whole cell's, and is positive where its positive end is on top.", "in_order": [{"state": "the surface before the step", "is": "a minimum", "lengths_Å": {"H102–N116": 1.87, "O98–H102": 0.99, "Ni112–N116": 1.89, "Ni112–N119": 1.9}, "stiff_vibrations_per_cm": [1341, 1363, 1391, 1555, 2992, 3014, 3289], "bonded_neighbours_Å": {"O98": "H102 0.99, Si74 1.61", "H102": "O98 0.99", "Ni112": "O105 1.86, O97 2.01, N116 1.89, N119 1.90, C117 2.31", "N116": "C117 1.36, C114 1.47, Ni112 1.89", "N119": "C117 1.31, C120 1.46, Ni112 1.90"}, "bader_charges_e": {"O98": -1.5, "H102": 0.64, "Ni112": 1.02, "N116": -1.15, "N119": -1.25}, "gap_eV": {"r²SCAN+rVV10": 1.99, "HSE06-D3(BJ)": 4.26}, "band_edges_from_the_vacuum_eV": {"r²SCAN+rVV10": {"highest_filled": -4.39, "lowest_empty": -2.39}, "HSE06-D3(BJ)": {"highest_filled": -5.56, "lowest_empty": -1.3}}, "dipole_e_Å": 0.76}, {"state": "the arriving gas", "is": "a molecule of H₂O", "lengths_Å": {"O140–H141": 0.96}, "stiff_vibrations_per_cm": [1642, 3811, 3913], "bonded_neighbours_Å": {"O140": "H141 0.96, H142 0.96", "H141": "O140 0.96"}, "bader_charges_e": {"O140": -1.13, "H141": 0.57}, "homo_lumo_gap_eV": {"r²SCAN+rVV10": 7.22, "HSE06-D3(BJ)": 7.97}}, {"state": "the adsorbed complex", "is": "a minimum off the path, the lowest that was found with the gas whole, which may lie at another site", "energy_eV": -0.92, "lengths_Å": {"O140–H141": 0.98, "O140–Ni112": 1.92, "H141–O97": 1.77}, "bonded_neighbours_Å": {"O97": "H101 0.97, Si73 1.64", "Ni112": "O105 1.83, O140 1.92, N119 1.89, N116 1.89, C117 2.29", "O140": "H142 0.98, H141 0.98, Ni112 1.92", "H141": "O140 0.98"}, "bader_charges_e": {"O97": -1.46, "Ni112": 0.98, "O140": -1.19, "H141": 0.65, "sum over the atoms from the gas": 0.07}, "gap_eV": {"r²SCAN+rVV10": 2.29, "HSE06-D3(BJ)": 4.62}, "dipole_e_Å": 0.75, "other_bonds_since_the_reactants": "O97–Ni112 parted"}, {"state": "the surface after the step", "is": "a minimum", "lengths_Å": {"Ni112–O140": 1.8, "H141–O98": 0.97, "O140–H141": 2.17}, "stiff_vibrations_per_cm": [3672, 3812], "bonded_neighbours_Å": {"O98": "H141 0.97, Si74 1.67, Ni112 2.13", "Ni112": "O105 1.76, O140 1.80, O98 2.13", "O140": "H142 0.96, Ni112 1.80", "H141": "O98 0.97"}, "bader_charges_e": {"O98": -1.41, "Ni112": 1.2, "O140": -1.17, "H141": 0.63}, "moments_muB": {"cell": 2.0, "Ni112": 1.63, "O105": 0.15, "O140": 0.13}, "gap_eV": {"r²SCAN+rVV10": 2.41, "HSE06-D3(BJ)": 4.81}, "band_edges_from_the_vacuum_eV": {"r²SCAN+rVV10": {"highest_filled": -6.83, "lowest_empty": -4.42}, "HSE06-D3(BJ)": {"highest_filled": -8.11, "lowest_empty": -3.29}}, "dipole_e_Å": 0.23, "other_bonds_since_the_reactants": "O98–Ni112 formed, and O97–Ni112 parted"}, {"state": "the leaving gas", "is": "a molecule of C₈H₁₈N₂", "lengths_Å": {"H102–N116": 1.01}, "stiff_vibrations_per_cm": [1349, 1366, 1512, 1670, 2943, 3056, 3605], "bonded_neighbours_Å": {"H102": "N116 1.01", "N116": "H102 1.01, C117 1.37, C114 1.46", "N119": "C117 1.28, C120 1.45"}, "bader_charges_e": {"H102": 0.38, "N116": -1.21, "N119": -1.26}, "homo_lumo_gap_eV": {"r²SCAN+rVV10": 4.92, "HSE06-D3(BJ)": 5.2}}]}, "structures": {"about": "Positions in Å of the reacting groups and the atoms that hold them, with the vacuum along +z. The slab is periodic in its plane, so two bonded atoms may be printed a cell apart. The minima and saddles are r²SCAN+rVV10's.", "the surface before the step": "Si74 1.13 10.67 12.42; O97 5.24 8.35 13.74; O98 1.23 11.33 13.89; H102 1.83 10.96 14.58; O105 4.92 11.23 14.09; Ni112 4.18 9.69 14.80; C113 2.82 12.97 16.14; C114 3.25 11.69 16.84; C115 4.72 11.73 17.26; N116 2.97 10.52 15.99; C117 2.78 9.32 16.60; C118 2.10 9.15 17.92; N119 3.29 8.38 15.85; C120 3.47 7.00 16.31; C121 2.80 6.00 15.37; C122 4.96 6.69 16.49; H123 3.07 13.84 16.74; H124 3.31 13.05 15.17; H125 1.73 12.96 16.00; H126 2.64 11.59 17.75; H127 5.00 10.81 17.77; H128 5.35 11.85 16.38; H129 4.89 12.57 17.94; H130 1.57 8.19 17.97; H131 2.82 9.18 18.75; H132 1.37 9.94 18.08; H133 3.00 6.91 17.29; H134 2.94 4.99 15.75; H135 3.24 6.05 14.37; H136 1.74 6.21 15.28; H137 5.47 6.65 15.53; H138 5.44 7.45 17.11; H139 5.07 5.72 16.98", "the surface after the step": "Si74 1.31 10.54 12.37; O97 4.97 7.93 13.90; O98 1.60 10.94 13.97; O105 4.80 11.73 14.25; Ni112 3.54 10.63 14.78; O140 2.82 9.09 15.39; H141 1.21 10.30 14.59; H142 3.20 8.72 16.19"}, "notes_on_the_results": {"doubts": ["The path was built on another form of the surface, to which the potential relaxed it. In DFT that lies 0.19 eV above the prepared one, whose place it takes as the reference."]}, "run_times": ["search for the lowest product with the learned potential PET-MAD and D3(BJ), 2 runs (142 to 167 atoms): 917 to 1,120 s each on 16 vCPUs (AMD EPYC).", "first guesses at the step's saddles with the learned potential PET-MAD and D3(BJ), 3 runs (142 to 167 atoms): 511 to 1,149 s each on 16 vCPUs (Intel Xeon).", "relaxations with a learned potential, and not DFT, 4 runs (114 to 142 atoms): 20 to 44 s each on one shared H100.", "checks of the proposed structures with the learned potential PET-MAD and D3(BJ), 4 runs (142 to 167 atoms): 372 to 989 s each on 8 vCPUs (AMD EPYC, Intel Xeon).", "r²SCAN+rVV10 relaxation in our DFT code, with the learned potential PET-MAD choosing the steps, 26 runs (112 to 142 atoms): 32 to 1,339 s each on 16 vCPUs (AMD EPYC, Intel Xeon).", "r²SCAN+rVV10 single point in our DFT code, with a search for lower electronic states, 24 runs (112 to 142 atoms): 43 to 761 s each on 16 vCPUs (AMD EPYC, AMD EPYC 9755, Intel Xeon, Intel Xeon 6975P-C, Intel Xeon Platinum 8259CL, Intel Xeon Platinum 8488C).", "r²SCAN+rVV10 relaxation of a molecule in our DFT code, with the learned potential PET-MAD choosing the steps (55 atoms): 195 s on 16 vCPUs (AMD EPYC).", "r²SCAN+rVV10 single point of a molecule in our DFT code, with a search for lower electronic states (55 atoms): 67 s on 16 vCPUs (AMD EPYC).", "search for the step's paths with the learned potential PET-MAD and D3(BJ), 2 runs (142 atoms): 10,572 to 11,354 s each on 16 vCPUs (AMD EPYC).", "searches for saddles and their ends with a learned potential, and not DFT, 6 runs (142 atoms): 36 to 514 s each on one shared H100.", "turning groups about their bonds, with no energies, 2 runs: 3 s each on 4 vCPUs (AMD EPYC).", "r²SCAN+rVV10 relaxation of a molecule in our DFT code, with the learned potential PET-MAD choosing the steps, 3 runs (3 to 28 atoms): 12 to 98 s each on 8 vCPUs (AMD EPYC, Intel Xeon).", "r²SCAN+rVV10 single point of a molecule in our DFT code, with a search for lower electronic states, 3 runs (3 to 28 atoms): 15 to 75 s each on 8 vCPUs (AMD EPYC, Intel Xeon).", "r²SCAN+rVV10 search for saddles and their ends in our DFT code, with the learned potential PET-MAD choosing the steps, 2 runs (142 atoms): 40,376 to 42,726 s each on 16 vCPUs (Intel Xeon).", "rev-vdW-DF2 single point in our DFT code, with a search for lower electronic states, 6 runs (114 to 142 atoms): 68 to 340 s each on 16 vCPUs (AMD EPYC, Intel Xeon).", "RPBE single point in our DFT code, with a search for lower electronic states, 6 runs (114 to 142 atoms): 83 to 161 s each on 16 vCPUs (AMD EPYC, Intel Xeon, Intel Xeon Platinum 8259CL).", "HSE06-D3(BJ) single point in our DFT code, with a search for lower electronic states, 6 runs (114 to 142 atoms): 24 to 53 s each on one H100.", "ωB97M-V single point in our DFT code, with a search for lower electronic states, 6 runs (114 to 142 atoms): 54 to 83 s each on one H100.", "rev-vdW-DF2 single point of a molecule in our DFT code, with a search for lower electronic states, 2 runs (3 to 28 atoms): 11 to 50 s each on 8 vCPUs (AMD EPYC, Intel Xeon).", "RPBE single point of a molecule in our DFT code, with a search for lower electronic states, 2 runs (3 to 28 atoms): 6 to 24 s each on 8 vCPUs (AMD EPYC, Intel Xeon).", "HSE06-D3(BJ) single point of a molecule in our DFT code, with a search for lower electronic states (3 atoms): 12 s on 8 vCPUs (AMD EPYC).", "ωB97M-V single point of a molecule in our DFT code, with a search for lower electronic states (3 atoms): 34 s on 8 vCPUs (AMD EPYC).", "HSE06-D3(BJ) single point of a molecule in our DFT code, with a search for lower electronic states (28 atoms): 11 s on one H100.", "ωB97M-V single point of a molecule in our DFT code, with a search for lower electronic states (28 atoms): 17 s on one H100.", "r²SCAN+rVV10 force constants by finite differences in our DFT code, 5 runs (114 to 142 atoms): 1,259 to 4,486 s each on 16 vCPUs (Intel Xeon, Intel Xeon 6975P-C, Intel Xeon Platinum 8259CL).", "r²SCAN+rVV10 force constants by finite differences in our DFT code, 2 runs (3 to 28 atoms): 35 to 609 s each on 8 vCPUs (AMD EPYC, Intel Xeon)."]}